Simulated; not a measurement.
{"material": "amorphous Ge₂₁Sb₁₇Se₆₂", "family": "chalcogenide glasses", "design": {"Ge": 21, "As": 0, "Sb": 17, "Si": 0, "Ga": 0, "chalcogens": {"Se": 100}}, "nominal_atomic_percent": {"Ge": 21, "Sb": 17, "Se": 62.0}, "method": "A learned potential (a NEP fitted to r²SCAN-D3) cooled 16 melts of about 400 atoms from 1400 K at 0.5 K/ps in LAMMPS. The melts were cooled under 0.1 GPa, which was then released. The densities and neighbours are the potential's, at 300 K, over the 16 that stayed amorphous. The mean coordination counts an atom's neighbours, which lie within 1.18 times the sum of the covalent radii. The neighbours are counted in the same way. The rest are means over small cells, which the potential quenched faster. r²SCAN-D3 in the DFT code relaxed the atoms without spin, in a cell whose volume the potential had set, and HSE06 was run on the result. A gap lies between a cell's highest filled and lowest empty levels at Γ. The gap without tail states leaves about four orbitals per hundred atoms out of each band. The formation energy is from the elements' crystals, with no correction. The quench is many orders of magnitude faster than any real melt's, and the glass has no hydrogen or pores, so a deposited film may be denser or lighter. This composition may crystallise or unmix when it is really melted. In tests r²SCAN-D3 lowered the potential's resting cells by 20 to 75 meV/atom, so the potential's structures are approximate.", "check_against_measurements": {"summary": "This method's density was compared with 44 bulk chalcogenide glasses. It was 5% low on average and 12% low at worst, and a change between any two was off by 4.4% (root mean square). Between like glasses of one series it did no better than keeping the volume of an atom constant. The error follows the composition, for a reason that is unchecked. Ge–As–Se glasses with at most 25% Ge and at least 60% Se were 6 to 10% too light and GeS₂ 12%, while selenides with 33 to 40% Ge were within 2%, glasses with Ga within about 3%, and tellurides 0 to 5% too light. The number density is the same quantity over the known mean mass, so it has the same errors. No deposited film was compared, and nor was any gap, formation energy or coordination number.", "properties": {"density": {"bar": "met", "least_change_taken_as_resolved": "13%"}, "number density": {"bar": "met", "least_change_taken_as_resolved": "13%"}}}, "density_g_per_cm3": {"mean": 4.525, "standard_error": 0.009}, "atoms_per_nm3": {"mean": 32.09, "standard_error": 0.063}, "mean_coordination": {"mean": 2.652, "standard_error": 0.004}, "formation_energy_ev_per_atom": {"mean": -0.192, "standard_error": 0.002}, "r2scan_gap_ev": {"mean": 0.91, "standard_error": 0.179}, "r2scan_gap_without_tail_states_ev": {"mean": 1.7, "standard_error": 0.064}, "hse06_gap_ev": {"mean": 1.247, "standard_error": 0.237}, "hse06_gap_without_tail_states_ev": {"mean": 2.173, "standard_error": 0.073}, "each_glass_density_g_per_cm3": [4.531, 4.485, 4.568, 4.494, 4.519, 4.568, 4.54, 4.51, 4.521, 4.511, 4.491, 4.583, 4.521, 4.449, 4.561, 4.544], "neighbours": {"Ge": {"Ge": {"number": 0.037, "distance_angstrom": 2.543}, "Sb": {"number": 0.025, "distance_angstrom": 2.724}, "Se": {"number": 3.838, "distance_angstrom": 2.408}}, "Sb": {"Ge": {"number": 0.031, "distance_angstrom": 2.724}, "Sb": {"number": 0.068, "distance_angstrom": 2.969}, "Se": {"number": 2.972, "distance_angstrom": 2.657}}, "Se": {"Ge": {"number": 1.3, "distance_angstrom": 2.408}, "Sb": {"number": 0.815, "distance_angstrom": 2.657}}}, "small_cells": {"asked": 6, "relaxed": 6, "with_hse06": 6, "whose_relaxation_ended_early": 0, "with_crystalline_order": 0}, "run_times": ["a learned potential's quench at 0.5 K/ps in LAMMPS, 4 melts to a run, 4 runs (400 atoms): 5,108 to 6,836 s each on 4 vCPUs (AMD EPYC).", "a learned potential's quench of 6 small cells in LAMMPS (81 atoms): 241 s on 4 vCPUs (AMD EPYC).", "r²SCAN-D3 relaxation, 6 runs (81 to 82 atoms): 134 to 763 s each on 16 vCPUs (AMD EPYC, Intel Xeon).", "r²SCAN-D3 single point, 6 runs (81 to 82 atoms): 11 to 64 s each on 16 vCPUs (AMD EPYC, Intel Xeon).", "HSE06 single point, 6 runs (81 to 82 atoms): 29 to 91 s each on 16 vCPUs (AMD EPYC, Intel Xeon)."]}